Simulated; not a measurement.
{"material": "amorphous In₅₇Zn₂₂Sn₁₃Ga₈ oxide", "nominal_atomic_percent": {"Ga": 3.26, "In": 23.22, "O": 59.27, "Sn": 5.3, "Zn": 8.96}, "how_its_cells_were_made": "The learned potential PET-MAD-S 1.6 cooled 6 melts of about 100 atoms (starting temperature 3300 to 3800 K) at 73 to 230 K/ps, with its pressure corrected to DFT's, to 45% of their starting temperature, and then to 300 K in a few ps. VASP, in r²SCAN+rVV10 without spin, then relaxed each glass's atoms and volume at 0 K. Springs kept the hot anions from pairing. So fast a quench leaves more disorder than a real glass has, and the composition may really crystallise or unmix.", "cell": "Number 3 of 6. One cell's values scatter about the glass's.", "atoms_in_the_cell": {"Ga": 4, "In": 24, "O": 61, "Sn": 5, "Zn": 9}, "structure": {"method": "A learned potential's quench, last relaxed in r²SCAN+rVV10 by our DFT code.", "cubic_cell_side_angstrom": 11.016, "positions_angstrom": {"Ga": [[0.49, 9.02, 10.01], [4.66, 2.42, 0.73], [5.63, 6.53, 3.92], [2.96, 0.11, 4.33]], "In": [[4.2, 7.72, 10.41], [7.76, 4.12, 10.45], [1.31, 3.19, 9.05], [0.53, 9.48, 4.95], [2.41, 6.51, 4.26], [0.53, 10.84, 1.89], [9.87, 8.63, 7.4], [8.59, 0.82, 5.59], [6.72, 10.25, 0.11], [6.3, 0.89, 3.53], [8.91, 7.49, 10.13], [1.39, 6.53, 7.86], [2.53, 4.03, 6.4], [0.32, 3.02, 4.11], [7.2, 6.88, 1.62], [9.59, 3.51, 7.28], [5.77, 9.1, 5.02], [7.6, 6.13, 7.11], [8.39, 9.38, 2.91], [2.87, 9.55, 7.6], [9.41, 0.64, 9.56], [10.45, 4.44, 1.39], [6.35, 3.08, 6.31], [8.83, 1.71, 1.63]], "O": [[4.14, 10.89, 8.72], [5.21, 2.4, 2.59], [2.83, 6.18, 6.26], [3.2, 3.56, 1.61], [8.11, 1.95, 7.35], [2.17, 2.13, 7.31], [8.12, 8.69, 0.75], [2.41, 1.81, 3.98], [10.24, 10.3, 3.42], [4.95, 9.02, 6.92], [10.44, 2.18, 5.73], [0.97, 8.42, 6.82], [7.49, 6.12, 10.77], [7.99, 2.04, 10.39], [2.13, 10.71, 5.96], [7.6, 10.16, 4.72], [8.5, 3.77, 1.4], [8.24, 2.06, 3.7], [10.17, 10.51, 6.36], [6.07, 6.89, 5.7], [9.9, 9.65, 9.32], [5.6, 3.82, 10.91], [3.5, 5.71, 10.5], [5.41, 2.81, 8.24], [5.85, 8.75, 10.02], [7.41, 0.08, 1.92], [10.12, 4.73, 3.55], [6.52, 8.21, 3.2], [4.18, 5.29, 3.39], [1.89, 6.35, 2.09], [4.42, 3.52, 5.53], [4.05, 7.83, 4.03], [7.97, 7.95, 8.23], [7.37, 10.79, 9.15], [2.87, 4.52, 8.4], [8.52, 4.75, 8.58], [1.94, 4.32, 4.38], [9.39, 6.94, 6.23], [0.67, 3.79, 10.89], [1.96, 9.92, 3.33], [7.93, 4.35, 5.82], [5.63, 5.75, 8.16], [3.48, 9.27, 0.62], [10.71, 1.89, 8.51], [5.09, 0.67, 0.31], [0.51, 8.94, 0.85], [2.19, 0.72, 1.08], [1.73, 10.2, 9.43], [0.57, 7.51, 4.05], [9.25, 7.44, 2.88], [6.25, 1.21, 5.56], [3.23, 2.22, 10.14], [10.99, 7.39, 9.2], [0.01, 2.39, 2.2], [4.98, 6.98, 1.32], [4.63, 10.54, 3.79], [3.11, 7.68, 8.57], [0.5, 4.58, 7.4], [6.91, 5.45, 3.13], [10.27, 6.34, 0.61], [10.05, 0.45, 0.54]], "Sn": [[3.61, 5.55, 1.44], [0.1, 7.42, 2.04], [3.28, 11.01, 10.58], [3.74, 3.29, 3.66], [4.63, 4.48, 9.28]], "Zn": [[4.52, 6.96, 7.04], [8.13, 4.08, 3.69], [6.39, 9.27, 8.27], [3.81, 1.64, 8.15], [0.58, 0.97, 6.88], [6.79, 1.56, 8.85], [1.62, 2.5, 0.9], [3.76, 9.03, 2.5], [9.79, 6.41, 4.51]]}}, "density": {"method": "The volume that VASP's r²SCAN+rVV10 gave after the learned potential's quench.", "known_error": "It was 4% from the measured density (root mean square) in 45 oxide glasses and dense films.", "g_per_cm3": 6.45}, "thermal_conductivity": {"method": "Calculated by the harmonic theory of Allen and Feldman, in r²SCAN+rVV10 without spin, by our plane-wave PAW DFT code. That relaxed the cell's atoms again at its volume, to 0.003 eV/Å, and found its force constants by perturbation theory, at 500 eV and Γ. They were interpolated to 4×4×4 wavevectors, with the long-ranged forces of the Born charges. A mode's diffusivity sums its couplings to the others by the heat flux, and we gave that sum's delta function a Gaussian's standard deviation of 0.94 meV, which is four spacings of the lower half of the modes. The modes have Bose–Einstein statistics, and the structure is frozen at every temperature. Anharmonicity, the long free paths of sound waves, any electrons' heat and a film's interfaces are left out.", "known_error": "It usually reads low, and it failed its check on films. For about 55 bulk oxide glasses at room temperature, it gave a median 0.8 of the measured value, and 0.65 to 1.1 for eight in ten. About a quarter of those were measured as diffusivities, which we multiplied by our own heat capacities. For 19 oxide and nitride films the median was 0.8 too, but that range was 0.5 to 1.6, and it predicted the changes between one laboratory's films no better than assuming none. In–Zn and In–Ga–Zn oxides read 0.45 to 0.75, and no oxide of Hf or Zr could be checked. Other temperatures are nearly unchecked, and the cold values can be much lower still, as Si₃N₄'s was at 100 K.", "at_300_k_w_per_m_k": 0.797, "along_x_y_and_z_at_300_k_w_per_m_k": [0.729, 0.801, 0.862], "by_temperature_w_per_m_k": {"100 K": 0.458, "150 K": 0.597, "200 K": 0.691, "250 K": 0.754, "300 K": 0.797, "400 K": 0.849, "500 K": 0.877, "600 K": 0.893}}, "dielectric_response": {"method": "Perturbation theory in r²SCAN+rVV10 by our DFT code, on a shifted 2×2×2 mesh, with the ions' part from the harmonic modes at Γ. One soft mode can dominate that part in a cell.", "known_error": "These weren't themselves checked against measurements. In 356 oxide cells both constants were a median 2% above those of a method in VASP, whose static constant erred by about 25% against measured oxides. That one was 1.6 to 1.8 times too high for five of nine films with much La or Zr, and only 0.4 to 0.6 of the four highest measured constants, those of Nb₂O₅, SrTa₂O₆, LaLuO₃ and a bismuth borate.", "electronic_dielectric_constant": 4.39, "static_dielectric_constant": 14.7, "mean_born_charges_e": {"Ga": 2.96, "In": 3.26, "O": -2.11, "Sn": 3.9, "Zn": 2.16}}, "notes_on_the_results": {"remarks": ["1 of the 6 melts showed Bragg peaks at first, and ended amorphous only when cooled again, faster."]}, "run_times": ["r²SCAN+rVV10 relaxation, perturbation theory with a field and Allen–Feldman sums in our DFT code (103 atoms): 691 s on 16 vCPUs (AMD EPYC)."]}